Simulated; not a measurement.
{"material": "ScPt on AlGaN₂(0001)", "family": "contacts to nitride semiconductors", "design": {"semiconductor": "AlGaN2", "face": "(0001)", "contact": "ScPt"}, "name": "ScPt on AlGaN₂(0001)", "semiconductor": "AlGaN2", "semiconductor_face": "(0001)", "contact": "ScPt", "contact_structure": "relaxed from COD 1523662", "contact_space_group": "Pm-3m", "spin": "none, so any magnetic order is left out", "terminating_element": null, "segregated_element": null, "method": "Periodic cells of alternating semiconductor and contact, each with two interfaces and its own orientation of the contact, which takes the strain. The learned potential PET-MAD chose each cell's endings and arrangement. Our DFT code then relaxed all but the semiconductor's middle in r²SCAN (PAW, 480 eV). A barrier joins r²SCAN's Fermi level to the bulk's HSE06 band edges through the electrostatic potential in that middle, with spin–orbit coupling in the valence edge. It is the named face's, and the interface energy is the mean of that face's and the opposite one's. The interface energy is against the bulk semiconductor and the strained contact, whose strain energy is the learned potential's, at the chemical potentials given, which are in the middle of any range that is left free, and against the pure element for any added atoms. That with no reservoir has each cell at the potentials that favour it least, of those that the two crystals allow with the difference between the two mixed elements held as given. A relaxation has settled once its forces are under 0.12 eV/Å and the next step promises under 0.03 eV, or once they are under 0.35 eV/Å and two steps have gained under 0.03 eV.", "check_against_measurements": {"summary": "This method failed its comparison with measurements on such contacts. Against published electron barriers of 13 contacts on GaN and AlN, it was 1.16 eV off (root mean square), though studies of n-type and p-type layers differ by more than that among themselves. Within one study, the difference between two contacts was 1.00 eV off, which is worse than the 0.42 eV of predicting none. AlGaN₂, BN, most compounds and interface energies are unchecked. That comparison came before the search was made to favour stoichiometric faces, and a rerun of most of its cases was still worse than predicting none. The calculated gaps of GaN and AlN are 3.15 and 5.61 eV, against a measured 3.43 (Liu et al., MRS Proceedings) and 6.02 (Physical Review B 82, 075208, 2010). So these values are this method's, and aren't known to be a real contact's.", "properties": {}}, "notes": ["across this face the ordered alloy is a stack of pure planes, and each face is tried with only three of its four endings, so which parent compound's layer the contact meets, and a surplus of up to a plane, needn't be a preference", "on this polar face the barrier is rough, as the potential's slope in the semiconductor's middle is followed in a straight line to the face", "every interface is clean and at 0 K; the search lets the outer 3 to 4 Å of each crystal mix, which for a reactive metal can take up most or all of the contact, as that may be only 11 Å thick", "the search is short and can miss the lowest arrangement, and the barriers have no image lowering or band bending", "the k-mesh is shifted to leave out the zone's centre, so states at a band's very edge aren't sampled; a negative barrier means that the Fermi level lies in the band, and its size is rough", "VASP supplied the band edges' small steps from the k-mesh to the true extrema, and the spin–orbit shift", "the two mixed elements' chemical potentials differ as the energies of formation of AlN and GaN do, or as nearly as the contact allows", "in choosing the cells, any more or less N than a stoichiometric face has was priced at whichever end of the semiconductor's range of chemical potentials favours it least", "AlGaN₂ is an ordered crystal, which stands for the alloy with equal parts", "the search could add or remove outer atoms, so the element that meets the contact needn't be the one that usually ends this face"], "caution": "Some of these results are doubtful; see the notes after them.", "electron_barrier_eV": 2.23, "hole_barrier_eV": 1.95, "hse06_band_gap_eV": 4.18, "interface_energy_J_per_m2": 0.51, "interface_energy_with_no_reservoir_J_per_m2": 1.3, "values_are": "means over the cells", "cells_without_a_result": 0, "barrier_standard_error_eV": 0.16, "barrier_standard_error_is": "from the 0.27 eV by which such a contact's cells usually scatter", "chemical_potentials_against_the_elements_eV": {"Al": -2.6, "Ga": -0.65, "N": -0.65, "Sc": -1.32, "Pt": -1.32}, "cells": [{"contact_face": "(111)", "contact_strains_percent": [3.4, 3.4], "area_angstrom2": 60.0, "formula": "Al28Ga33N63Pt18Sc22", "electron_barrier_eV": 2.37, "hole_barrier_eV": 1.81, "interface_energy_J_per_m2": 0.51, "rough_electron_barrier_at_the_opposite_face_eV": 1.07, "k_mesh": [4, 4, 1], "largest_force_eV_per_angstrom": 0.028, "relaxation_settled": true, "thickest_mixed_layer_angstrom": 2.1, "contact_atoms": 40, "contact_atoms_over_3.6_angstrom_from_the_semiconductors": 22, "structure_from_the_learned_potential": {"lattice_angstrom": [[-1.573, 8.172, 0.0], [-6.291, -5.448, 0.0], [-3.346, 0.58, 35.716]], "species": ["Pt", "Pt", "Sc", "Sc", "Sc", "Pt", "Pt", "Pt", "Pt", "Sc", "Sc", "Sc", "Sc", "N", "N", "N", "N", "N", "N", "N", "Ga", "Ga", "Ga", "Ga", "Ga", "Ga", "Ga", "N", "N", "N", "N", "N", "N", "N", "Al", "Al", "Al", "Al", "Al", "Al", "Al", "N", "N", "N", "N", "N", "N", "N", "Ga", "Ga", "Ga", "Ga", "Ga", "Ga", "Ga", "N", "N", "N", "N", "N", "N", "N", "Al", "Al", "Al", "Al", "Al", "Al", "Al", "N", "N", "N", "N", "N", "N", "N", "Ga", "Ga", "Ga", "Ga", "Ga", "Ga", "Ga", "N", "N", "N", "N", "N", "N", "N", "Al", "Al", "Al", "Al", "Al", "Al", "Al", "N", "N", "N", "N", "N", "N", "N", "Ga", "Ga", "Ga", "Ga", "Ga", "Ga", "Ga", "N", "Al", "N", "N", "N", "N", "N", "N", "Al", "Al", "Al", "Al", "Al", "Al", "N", "Ga", "N", "N", "Ga", "N", "N", "N", "Sc", "N", "Ga", "Ga", "Sc", "Sc", "Ga", "Pt", "Pt", "Pt", "Sc", "Sc", "Sc", "Pt", "Pt", "Pt", "Sc", "Sc", "Sc", "Pt", "Pt", "Pt", "Sc", "Sc", "Sc", "Pt", "Pt", "Pt", "Sc", "Sc", "Sc"], "cartesian_positions_angstrom": [[-4.725, -3.211, -15.482], [-1.496, 5.861, -15.374], [-5.623, 2.214, -14.786], [-2.575, -1.3, -14.524], [-1.058, 3.103, -14.513], [-3.105, 1.364, -14.141], [-5.357, -0.648, -13.916], [-3.696, 4.256, -13.848], [-0.137, 0.283, -13.879], [-4.583, -3.182, -12.708], [-1.727, 5.834, -12.384], [-4.693, 1.028, -11.924], [-1.566, 0.998, -11.838], [-6.312, 0.078, -10.683], [-3.043, 5.45, -10.625], [-4.676, -2.767, -10.606], [-3.176, 0.084, -10.621], [-4.753, 2.664, -10.536], [-0.119, 0.021, -10.536], [-1.54, 2.66, -10.512], [-4.634, 4.513, -9.968], [-4.736, -0.962, -9.926], [-1.526, 4.482, -9.866], [-6.393, 1.877, -9.825], [-1.626, -0.976, -9.812], [-6.215, -3.616, -9.784], [-3.16, 1.893, -9.718], [-4.699, 4.538, -7.967], [-4.724, -0.907, -7.968], [-1.556, 4.531, -7.923], [-1.6, -0.916, -7.893], [-6.315, 1.821, -7.897], [-6.27, -3.632, -7.869], [-3.146, 1.823, -7.832], [-3.144, 5.43, -7.32], [-6.288, -0.0, -7.322], [-4.687, -2.723, -7.326], [-4.738, 2.743, -7.305], [-0.017, -0.003, -7.29], [-3.165, -0.008, -7.298], [-1.554, 2.729, -7.28], [-4.709, -2.719, -5.449], [-6.288, -0.001, -5.447], [-3.155, -0.003, -5.432], [-4.727, 2.731, -5.434], [-0.009, -0.002, -5.425], [-1.569, 2.727, -5.419], [-3.143, 5.443, -5.445], [-6.283, -3.63, -4.749], [-1.57, 4.545, -4.747], [-4.722, -0.91, -4.746], [-6.294, 1.815, -4.749], [-1.58, -0.912, -4.748], [-3.15, 1.819, -4.751], [-4.716, 4.544, -4.747], [-6.291, -3.632, -2.798], [-1.573, 4.54, -2.798], [-4.718, -0.908, -2.798], [-6.291, 1.816, -2.798], [-1.573, -0.908, -2.798], [-3.145, 1.816, -2.798], [-4.718, 4.54, -2.798], [-4.718, -2.724, -2.226], [-6.291, 0.0, -2.226], [-3.145, 0.0, -2.226], [-4.718, 2.724, -2.226], [0.0, 0.0, -2.226], [-1.573, 2.724, -2.226], [-3.145, 5.448, -2.226], [-4.718, -2.724, -0.334], [-6.291, 0.0, -0.334], [-3.145, 0.0, -0.334], [-4.718, 2.724, -0.334], [0.0, 0.0, -0.334], [-1.573, 2.724, -0.334], [-3.145, 5.448, -0.334], [-6.291, -3.632, 0.334], [-1.573, 4.54, 0.334], [-4.718, -0.908, 0.334], [-6.291, 1.816, 0.334], [-1.573, -0.908, 0.334], [-3.145, 1.816, 0.334], [-4.718, 4.54, 0.334], [-6.291, -3.632, 2.3], [-1.573, 4.54, 2.3], [-4.718, -0.908, 2.3], [-6.291, 1.816, 2.3], [-1.573, -0.908, 2.3], [-3.145, 1.816, 2.3], [-4.718, 4.54, 2.3], [-4.718, -2.724, 2.872], [-6.291, 0.0, 2.872], [-3.145, 0.0, 2.872], [-4.718, 2.724, 2.872], [0.0, 0.0, 2.872], [-1.573, 2.724, 2.872], [-3.145, 5.448, 2.872], [-4.717, -2.716, 4.772], [-6.287, -0.01, 4.77], [-3.156, -0.002, 4.77], [-4.718, 2.728, 4.765], [-0.005, 0.001, 4.768], [-1.574, 2.729, 4.773], [-3.145, 5.45, 4.769], [-6.286, -3.627, 5.419], [-1.574, 4.548, 5.435], [-4.719, -0.908, 5.457], [-6.29, 1.81, 5.408], [-1.582, -0.905, 5.423], [-3.148, 1.813, 5.42], [-4.719, 4.545, 5.424], [-6.288, 1.806, 7.358], [-1.574, 2.724, 7.927], [-1.582, -0.902, 7.386], [-4.72, 4.542, 7.389], [-4.716, -0.912, 7.458], [-3.146, 1.808, 7.384], [-6.281, -3.628, 7.387], [-1.577, 4.552, 7.412], [-4.726, 2.718, 7.926], [-3.133, 0.011, 8.001], [-1.564, 8.159, 7.909], [-4.71, -2.744, 7.991], [-3.16, 5.464, 7.971], [-6.297, 0.019, 8.007], [-4.713, 2.721, 9.796], [-3.165, 1.881, 10.533], [-3.099, 0.051, 9.936], [-1.551, 8.145, 9.777], [-6.338, -3.713, 10.466], [-6.308, 0.049, 9.9], [-4.722, -2.833, 9.932], [-3.218, 5.517, 9.869], [-1.627, 4.529, 10.71], [-1.567, 2.693, 9.814], [-4.68, 4.482, 10.575], [-1.526, -0.856, 10.579], [-4.726, -0.94, 10.696], [-6.284, 1.879, 10.845], [-1.42, 2.349, 12.802], [-3.892, 3.506, 12.819], [-0.471, 0.001, 12.79], [-6.025, -0.944, 13.109], [-2.377, 5.621, 13.704], [-4.843, -3.485, 13.477], [-3.929, 0.888, 13.679], [-6.32, 1.932, 14.702], [-3.378, -1.596, 14.912], [-1.849, 3.196, 15.047], [-4.362, 3.806, 15.675], [-1.143, 0.284, 15.375], [-5.94, -0.739, 15.753], [-2.338, 5.821, 16.425], [-5.39, -3.508, 16.358], [-3.766, 1.114, 16.418], [-6.435, 2.007, 17.417], [-3.261, -1.627, 17.537], [-1.686, 2.808, 17.567], [-4.324, 3.731, 18.511], [-1.103, 0.123, 18.198], [-5.884, -0.813, 18.532], [-2.209, 5.545, 19.196], [-5.333, -3.473, 19.27], [-3.858, 1.028, 19.241]]}, "structure_relaxed_in_r2scan": {"lattice_angstrom": [[-1.573, 8.172, 0.0], [-6.291, -5.448, 0.0], [-3.297, 0.67, 35.711]], "species": ["Pt", "Pt", "Sc", "Sc", "Sc", "Pt", "Pt", "Pt", "Pt", "Sc", "Sc", "Sc", "Sc", "N", "N", "N", "N", "N", "N", "N", "Ga", "Ga", "Ga", "Ga", "Ga", "Ga", "Ga", "N", "N", "N", "N", "N", "N", "N", "Al", "Al", "Al", "Al", "Al", "Al", "Al", "N", "N", "N", "N", "N", "N", "N", "Ga", "Ga", "Ga", "Ga", "Ga", "Ga", "Ga", "N", "N", "N", "N", "N", "N", "N", "Al", "Al", "Al", "Al", "Al", "Al", "Al", "N", "N", "N", "N", "N", "N", "N", "Ga", "Ga", "Ga", "Ga", "Ga", "Ga", "Ga", "N", "N", "N", "N", "N", "N", "N", "Al", "Al", "Al", "Al", "Al", "Al", "Al", "N", "N", "N", "N", "N", "N", "N", "Ga", "Ga", "Ga", "Ga", "Ga", "Ga", "Ga", "N", "Al", "N", "N", "N", "N", "N", "N", "Al", "Al", "Al", "Al", "Al", "Al", "N", "Ga", "N", "N", "Ga", "N", "N", "N", "Sc", "N", "Ga", "Ga", "Sc", "Sc", "Ga", "Pt", "Pt", "Pt", "Sc", "Sc", "Sc", "Pt", "Pt", "Pt", "Sc", "Sc", "Sc", "Pt", "Pt", "Pt", "Sc", "Sc", "Sc", "Pt", "Pt", "Pt", "Sc", "Sc", "Sc"], "cartesian_positions_angstrom": [[-4.764, -3.289, -15.488], [-1.529, 5.815, -15.402], [-5.678, 2.159, -14.782], [-2.596, -1.352, -14.56], [-1.09, 3.056, -14.562], [-3.136, 1.322, -14.125], [-5.386, -0.701, -13.881], [-3.723, 4.183, -13.832], [-0.186, 0.231, -13.882], [-4.641, -3.217, -12.723], [-1.728, 5.829, -12.466], [-4.696, 1.044, -11.946], [-1.566, 1.0, -11.846], [-6.302, 0.081, -10.655], [-3.039, 5.458, -10.613], [-4.681, -2.759, -10.6], [-3.172, 0.096, -10.59], [-4.748, 2.66, -10.508], [-0.116, 0.036, -10.486], [-1.543, 2.659, -10.477], [-4.632, 4.519, -9.997], [-4.734, -0.951, -9.941], [-1.526, 4.492, -9.889], [-6.394, 1.874, -9.83], [-1.622, -0.971, -9.822], [-6.217, -3.609, -9.777], [-3.158, 1.893, -9.713], [-4.698, 4.541, -7.958], [-4.722, -0.905, -7.957], [-1.556, 4.535, -7.914], [-1.6, -0.913, -7.878], [-6.314, 1.821, -7.88], [-6.269, -3.626, -7.846], [-3.146, 1.823, -7.813], [-3.142, 5.431, -7.331], [-6.288, 0.0, -7.33], [-4.683, -2.72, -7.332], [-4.739, 2.746, -7.314], [-0.017, -0.002, -7.299], [-3.164, -0.008, -7.304], [-1.554, 2.735, -7.288], [-4.705, -2.718, -5.437], [-6.285, -0.001, -5.436], [-3.153, -0.002, -5.42], [-4.726, 2.732, -5.425], [-0.008, -0.001, -5.416], [-1.567, 2.728, -5.409], [-3.14, 5.444, -5.436], [-6.281, -3.629, -4.757], [-1.568, 4.545, -4.754], [-4.721, -0.909, -4.751], [-6.293, 1.815, -4.757], [-1.578, -0.913, -4.755], [-3.149, 1.82, -4.758], [-4.713, 4.544, -4.753], [-6.291, -3.632, -2.798], [-1.573, 4.54, -2.798], [-4.718, -0.908, -2.798], [-6.291, 1.816, -2.798], [-1.573, -0.908, -2.798], [-3.145, 1.816, -2.798], [-4.718, 4.54, -2.798], [-4.718, -2.724, -2.226], [-6.291, 0.0, -2.226], [-3.145, 0.0, -2.226], [-4.718, 2.724, -2.226], [0.0, 0.0, -2.226], [-1.573, 2.724, -2.226], [-3.145, 5.448, -2.226], [-4.718, -2.724, -0.334], [-6.291, 0.0, -0.334], [-3.145, 0.0, -0.334], [-4.718, 2.724, -0.334], [0.0, 0.0, -0.334], [-1.573, 2.724, -0.334], [-3.145, 5.448, -0.334], [-6.291, -3.632, 0.334], [-1.573, 4.54, 0.334], [-4.718, -0.908, 0.334], [-6.291, 1.816, 0.334], [-1.573, -0.908, 0.334], [-3.145, 1.816, 0.334], [-4.718, 4.54, 0.334], [-6.291, -3.632, 2.3], [-1.573, 4.54, 2.3], [-4.718, -0.908, 2.3], [-6.291, 1.816, 2.3], [-1.573, -0.908, 2.3], [-3.145, 1.816, 2.3], [-4.718, 4.54, 2.3], [-4.718, -2.724, 2.872], [-6.291, 0.0, 2.872], [-3.145, 0.0, 2.872], [-4.718, 2.724, 2.872], [0.0, 0.0, 2.872], [-1.573, 2.724, 2.872], [-3.145, 5.448, 2.872], [-4.716, -2.718, 4.762], [-6.286, -0.009, 4.763], [-3.152, -0.006, 4.761], [-4.718, 2.724, 4.756], [-0.002, -0.0, 4.757], [-1.573, 2.726, 4.763], [-3.144, 5.449, 4.76], [-6.286, -3.631, 5.422], [-1.573, 4.545, 5.438], [-4.717, -0.91, 5.459], [-6.292, 1.81, 5.418], [-1.578, -0.906, 5.429], [-3.148, 1.809, 5.421], [-4.718, 4.541, 5.425], [-6.291, 1.808, 7.36], [-1.577, 2.718, 7.93], [-1.577, -0.902, 7.382], [-4.72, 4.538, 7.376], [-4.712, -0.913, 7.441], [-3.148, 1.807, 7.371], [-6.284, -3.632, 7.376], [-1.579, 4.55, 7.402], [-4.722, 2.716, 7.939], [-3.128, 0.011, 8.006], [-1.566, 8.163, 7.94], [-4.712, -2.749, 7.987], [-3.165, 5.462, 7.972], [-6.296, 0.016, 8.006], [-4.71, 2.714, 9.798], [-3.162, 1.867, 10.574], [-3.085, 0.043, 9.918], [-1.549, 8.156, 9.809], [-6.332, -3.683, 10.502], [-6.301, 0.041, 9.888], [-4.718, -2.826, 9.897], [-3.231, 5.51, 9.854], [-1.638, 4.526, 10.682], [-1.576, 2.689, 9.797], [-4.693, 4.48, 10.61], [-1.525, -0.873, 10.617], [-4.71, -0.944, 10.684], [-6.268, 1.873, 10.847], [-1.444, 2.303, 12.773], [-3.942, 3.48, 12.836], [-0.476, -0.037, 12.833], [-6.068, -0.897, 13.078], [-2.46, 5.608, 13.713], [-4.882, -3.442, 13.51], [-3.859, 0.838, 13.68], [-6.223, 1.911, 14.608], [-3.358, -1.631, 14.915], [-1.858, 3.189, 15.003], [-4.377, 3.774, 15.645], [-1.083, 0.26, 15.403], [-5.943, -0.724, 15.698], [-2.344, 5.734, 16.474], [-5.411, -3.422, 16.47], [-3.745, 1.088, 16.432], [-6.436, 2.014, 17.374], [-3.264, -1.614, 17.529], [-1.69, 2.872, 17.556], [-4.346, 3.795, 18.438], [-1.121, 0.138, 18.209], [-5.87, -0.731, 18.459], [-2.186, 5.597, 19.236], [-5.347, -3.453, 19.284], [-3.872, 1.093, 19.21]]}}, {"contact_face": "(111)", "contact_strains_percent": [3.4, 3.4], "area_angstrom2": 60.0, "formula": "Al28Ga32N63Pt18Sc23", "electron_barrier_eV": 2.18, "hole_barrier_eV": 2.0, "interface_energy_J_per_m2": 0.5, "rough_electron_barrier_at_the_opposite_face_eV": 1.05, "k_mesh": [4, 4, 1], "largest_force_eV_per_angstrom": 0.041, "relaxation_settled": true, "thickest_mixed_layer_angstrom": 0.0, "contact_atoms": 41, "contact_atoms_over_3.6_angstrom_from_the_semiconductors": 26, "structure_from_the_learned_potential": {"lattice_angstrom": [[-1.573, 8.172, 0.0], [-6.291, -5.448, 0.0], [-1.672, -4.38, 35.562]], "species": ["Pt", "Pt", "Sc", "Sc", "Sc", "Pt", "Pt", "Pt", "Pt", "Sc", "Sc", "Sc", "Sc", "N", "N", "N", "N", "N", "N", "N", "Ga", "Ga", "Ga", "Ga", "Ga", "Ga", "Ga", "N", "N", "N", "N", "N", "N", "N", "Al", "Al", "Al", "Al", "Al", "Al", "Al", "N", "N", "N", "N", "N", "N", "N", "Ga", "Ga", "Ga", "Ga", "Ga", "Ga", "Ga", "N", "N", "N", "N", "N", "N", "N", "Al", "Al", "Al", "Al", "Al", "Al", "Al", "N", "N", "N", "N", "N", "N", "N", "Ga", "Ga", "Ga", "Ga", "Ga", "Ga", "Ga", "N", "N", "N", "N", "N", "N", "N", "Al", "Al", "Al", "Al", "Al", "Al", "Al", "N", "N", "N", "N", "N", "N", "N", "Ga", "Ga", "Ga", "Ga", "Ga", "Ga", "Ga", "Al", "N", "N", "N", "N", "N", "N", "N", "Al", "Al", "Al", "Al", "Al", "Al", "Ga", "N", "Ga", "N", "N", "N", "N", "Sc", "N", "N", "Ga", "Ga", "Sc", "Sc", "Sc", "Pt", "Pt", "Pt", "Sc", "Sc", "Sc", "Pt", "Pt", "Pt", "Sc", "Sc", "Sc", "Pt", "Pt", "Pt", "Sc", "Sc", "Sc", "Pt", "Pt", "Pt", "Sc", "Sc", "Sc"], "cartesian_positions_angstrom": [[-7.5, 2.998, -15.602], [-2.684, 3.888, -15.139], [-4.861, 1.966, -14.698], [-3.303, 6.598, -14.654], [-6.404, -2.407, -14.326], [-4.293, -0.733, -14.189], [-5.392, 4.411, -13.762], [-2.15, 1.186, -13.696], [-7.067, 0.369, -13.784], [-7.56, 2.89, -12.722], [-2.938, 3.591, -12.204], [-3.34, -1.922, -11.899], [-4.835, 0.802, -11.902], [-3.223, 5.394, -10.706], [-1.633, 2.811, -10.61], [-6.278, -5.407, -10.6], [-3.226, -0.079, -10.587], [-4.634, 2.629, -10.647], [-4.671, -2.708, -10.486], [-6.223, 0.063, -10.478], [-6.326, -3.558, -9.973], [-1.536, -0.902, -9.926], [-1.535, 4.62, -9.897], [-3.067, 1.764, -9.818], [-4.736, 4.422, -9.81], [-6.319, 1.882, -9.807], [-4.77, -0.946, -9.673], [-6.302, -3.618, -7.968], [-1.572, -0.917, -7.967], [-1.575, 4.564, -7.938], [-3.132, 1.795, -7.897], [-4.711, 4.509, -7.895], [-6.288, 1.841, -7.888], [-4.723, -0.915, -7.796], [-1.56, 2.738, -7.331], [-0.014, 0.025, -7.334], [-3.143, 5.449, -7.323], [-4.732, -2.756, -7.297], [-3.126, -0.013, -7.287], [-4.704, 2.707, -7.281], [-6.309, 0.017, -7.283], [-4.721, -2.737, -5.429], [-6.3, 0.007, -5.421], [-3.137, -0.002, -5.424], [-4.713, 2.718, -5.422], [-0.008, 0.006, -5.455], [-1.572, 2.732, -5.452], [-3.149, 5.452, -5.448], [-6.298, -3.632, -4.749], [-1.579, 4.541, -4.748], [-4.72, -0.911, -4.752], [-6.298, 1.824, -4.747], [-1.567, -0.91, -4.746], [-3.136, 1.816, -4.746], [-4.716, 4.54, -4.747], [-6.291, -3.632, -2.798], [-1.573, 4.54, -2.798], [-4.718, -0.908, -2.798], [-6.291, 1.816, -2.798], [-1.573, -0.908, -2.798], [-3.145, 1.816, -2.798], [-4.718, 4.54, -2.798], [-4.718, -2.724, -2.226], [-6.291, 0.0, -2.226], [-3.145, 0.0, -2.226], [-4.718, 2.724, -2.226], [0.0, 0.0, -2.226], [-1.573, 2.724, -2.226], [-3.145, 5.448, -2.226], [-4.718, -2.724, -0.334], [-6.291, 0.0, -0.334], [-3.145, 0.0, -0.334], [-4.718, 2.724, -0.334], [0.0, 0.0, -0.334], [-1.573, 2.724, -0.334], [-3.145, 5.448, -0.334], [-6.291, -3.632, 0.334], [-1.573, 4.54, 0.334], [-4.718, -0.908, 0.334], [-6.291, 1.816, 0.334], [-1.573, -0.908, 0.334], [-3.145, 1.816, 0.334], [-4.718, 4.54, 0.334], [-6.291, -3.632, 2.3], [-1.573, 4.54, 2.3], [-4.718, -0.908, 2.3], [-6.291, 1.816, 2.3], [-1.573, -0.908, 2.3], [-3.145, 1.816, 2.3], [-4.718, 4.54, 2.3], [-4.718, -2.724, 2.872], [-6.291, 0.0, 2.872], [-3.145, 0.0, 2.872], [-4.718, 2.724, 2.872], [0.0, 0.0, 2.872], [-1.573, 2.724, 2.872], [-3.145, 5.448, 2.872], [-4.728, -2.72, 4.769], [-6.291, 0.004, 4.767], [-3.14, -0.011, 4.765], [-4.729, 2.721, 4.774], [-0.007, 0.004, 4.776], [-1.565, 2.722, 4.769], [-3.141, 5.458, 4.77], [-6.288, -3.635, 5.445], [-1.572, 4.542, 5.421], [-4.718, -0.903, 5.425], [-6.31, 1.811, 5.431], [-1.569, -0.903, 5.452], [-3.141, 1.807, 5.396], [-4.72, 4.552, 5.404], [0.002, 0.01, 8.029], [-3.143, 1.8, 7.341], [-1.573, 4.533, 7.382], [-1.561, -0.898, 7.448], [-4.715, -0.9, 7.385], [-6.323, 1.802, 7.419], [-6.283, -3.636, 7.442], [-4.715, 4.554, 7.36], [-4.712, 2.722, 7.845], [-1.601, 2.722, 7.936], [-6.294, -0.033, 7.985], [-4.696, -2.701, 7.97], [-3.14, 5.437, 7.967], [-3.156, 0.01, 7.982], [-6.322, -3.427, 10.492], [-4.694, 2.686, 9.684], [-6.137, 1.74, 10.442], [-1.656, 2.721, 9.818], [-6.284, -0.057, 9.89], [-3.152, 5.437, 9.849], [-3.137, 0.022, 9.884], [-4.744, 4.441, 10.69], [-4.7, -2.66, 9.855], [-6.249, -5.401, 10.122], [-3.21, 1.831, 10.57], [-1.639, -0.953, 10.554], [-4.693, -0.874, 10.934], [-1.605, 4.51, 10.834], [-6.043, -5.327, 12.483], [-4.954, 2.157, 12.74], [-6.352, -2.561, 12.955], [-1.61, -1.856, 12.95], [-2.448, 1.239, 13.539], [-6.928, 0.17, 13.847], [-3.876, -3.219, 13.873], [-2.873, 3.816, 14.339], [-7.646, 3.309, 15.09], [-4.393, -0.592, 14.668], [-5.042, 2.265, 15.453], [-6.679, -2.29, 15.636], [-1.807, -1.267, 15.579], [-2.563, 1.38, 16.299], [-4.082, -3.048, 16.566], [-7.11, 0.73, 16.564], [-6.025, -4.894, 17.721], [-2.952, 4.18, 17.144], [-4.532, -0.388, 17.43], [-4.903, 2.447, 18.227], [-6.697, -2.125, 18.285], [-1.831, -1.335, 18.425], [-2.457, 1.362, 19.142], [-3.826, -3.073, 19.275], [-7.13, 0.476, 19.252]]}, "structure_relaxed_in_r2scan": {"lattice_angstrom": [[-1.573, 8.172, 0.0], [-6.291, -5.448, 0.0], [-1.62, -4.246, 35.61]], "species": ["Pt", "Pt", "Sc", "Sc", "Sc", "Pt", "Pt", "Pt", "Pt", "Sc", "Sc", "Sc", "Sc", "N", "N", "N", "N", "N", "N", "N", "Ga", "Ga", "Ga", "Ga", "Ga", "Ga", "Ga", "N", "N", "N", "N", "N", "N", "N", "Al", "Al", "Al", "Al", "Al", "Al", "Al", "N", "N", "N", "N", "N", "N", "N", "Ga", "Ga", "Ga", "Ga", "Ga", "Ga", "Ga", "N", "N", "N", "N", "N", "N", "N", "Al", "Al", "Al", "Al", "Al", "Al", "Al", "N", "N", "N", "N", "N", "N", "N", "Ga", "Ga", "Ga", "Ga", "Ga", "Ga", "Ga", "N", "N", "N", "N", "N", "N", "N", "Al", "Al", "Al", "Al", "Al", "Al", "Al", "N", "N", "N", "N", "N", "N", "N", "Ga", "Ga", "Ga", "Ga", "Ga", "Ga", "Ga", "Al", "N", "N", "N", "N", "N", "N", "N", "Al", "Al", "Al", "Al", "Al", "Al", "Ga", "N", "Ga", "N", "N", "N", "N", "Sc", "N", "N", "Ga", "Ga", "Sc", "Sc", "Sc", "Pt", "Pt", "Pt", "Sc", "Sc", "Sc", "Pt", "Pt", "Pt", "Sc", "Sc", "Sc", "Pt", "Pt", "Pt", "Sc", "Sc", "Sc", "Pt", "Pt", "Pt", "Sc", "Sc", "Sc"], "cartesian_positions_angstrom": [[-7.505, 3.018, -15.528], [-2.622, 3.829, -15.253], [-4.817, 1.949, -14.714], [-3.28, 6.542, -14.614], [-6.352, -2.435, -14.433], [-4.25, -0.74, -14.166], [-5.32, 4.396, -13.762], [-2.095, 1.163, -13.72], [-7.047, 0.299, -13.772], [-7.494, 2.862, -12.733], [-2.792, 3.643, -12.39], [-3.344, -1.938, -11.904], [-4.822, 0.837, -11.907], [-3.219, 5.403, -10.667], [-1.633, 2.81, -10.604], [-6.279, -5.413, -10.594], [-3.23, -0.074, -10.564], [-4.667, 2.618, -10.572], [-4.664, -2.708, -10.459], [-6.225, 0.058, -10.46], [-6.327, -3.562, -9.996], [-1.541, -0.901, -9.939], [-1.547, 4.611, -9.911], [-3.071, 1.783, -9.836], [-4.718, 4.414, -9.823], [-6.327, 1.872, -9.796], [-4.771, -0.941, -9.68], [-6.303, -3.618, -7.956], [-1.573, -0.914, -7.953], [-1.576, 4.563, -7.924], [-3.132, 1.797, -7.886], [-4.71, 4.513, -7.883], [-6.296, 1.839, -7.86], [-4.722, -0.911, -7.787], [-1.561, 2.738, -7.34], [-0.018, 0.027, -7.337], [-3.143, 5.451, -7.332], [-4.73, -2.755, -7.312], [-3.126, -0.009, -7.298], [-4.704, 2.709, -7.293], [-6.311, 0.015, -7.29], [-4.72, -2.737, -5.423], [-6.299, 0.006, -5.41], [-3.136, -0.003, -5.416], [-4.712, 2.718, -5.413], [-0.009, 0.006, -5.44], [-1.571, 2.732, -5.441], [-3.147, 5.452, -5.438], [-6.297, -3.63, -4.756], [-1.579, 4.541, -4.755], [-4.719, -0.912, -4.761], [-6.298, 1.824, -4.755], [-1.568, -0.91, -4.752], [-3.136, 1.815, -4.754], [-4.716, 4.539, -4.755], [-6.291, -3.632, -2.798], [-1.573, 4.54, -2.798], [-4.718, -0.908, -2.798], [-6.291, 1.816, -2.798], [-1.573, -0.908, -2.798], [-3.145, 1.816, -2.798], [-4.718, 4.54, -2.798], [-4.718, -2.724, -2.226], [-6.291, 0.0, -2.226], [-3.145, 0.0, -2.226], [-4.718, 2.724, -2.226], [0.0, 0.0, -2.226], [-1.573, 2.724, -2.226], [-3.145, 5.448, -2.226], [-4.718, -2.724, -0.334], [-6.291, 0.0, -0.334], [-3.145, 0.0, -0.334], [-4.718, 2.724, -0.334], [0.0, 0.0, -0.334], [-1.573, 2.724, -0.334], [-3.145, 5.448, -0.334], [-6.291, -3.632, 0.334], [-1.573, 4.54, 0.334], [-4.718, -0.908, 0.334], [-6.291, 1.816, 0.334], [-1.573, -0.908, 0.334], [-3.145, 1.816, 0.334], [-4.718, 4.54, 0.334], [-6.291, -3.632, 2.3], [-1.573, 4.54, 2.3], [-4.718, -0.908, 2.3], [-6.291, 1.816, 2.3], [-1.573, -0.908, 2.3], [-3.145, 1.816, 2.3], [-4.718, 4.54, 2.3], [-4.718, -2.724, 2.872], [-6.291, 0.0, 2.872], [-3.145, 0.0, 2.872], [-4.718, 2.724, 2.872], [0.0, 0.0, 2.872], [-1.573, 2.724, 2.872], [-3.145, 5.448, 2.872], [-4.73, -2.724, 4.761], [-6.294, 0.003, 4.759], [-3.14, -0.013, 4.756], [-4.73, 2.72, 4.764], [-0.008, 0.002, 4.765], [-1.568, 2.722, 4.76], [-3.143, 5.458, 4.762], [-6.294, -3.639, 5.45], [-1.574, 4.539, 5.427], [-4.72, -0.904, 5.425], [-6.313, 1.813, 5.439], [-1.569, -0.903, 5.46], [-3.144, 1.805, 5.403], [-4.72, 4.549, 5.412], [-0.002, 0.009, 8.062], [-3.148, 1.798, 7.339], [-1.578, 4.534, 7.377], [-1.564, -0.897, 7.439], [-4.719, -0.898, 7.371], [-6.328, 1.809, 7.408], [-6.296, -3.64, 7.427], [-4.722, 4.549, 7.357], [-4.717, 2.714, 7.869], [-1.608, 2.72, 7.95], [-6.296, -0.023, 7.984], [-4.711, -2.704, 7.96], [-3.148, 5.438, 7.974], [-3.159, 0.007, 7.99], [-6.336, -3.42, 10.538], [-4.692, 2.667, 9.698], [-6.129, 1.727, 10.517], [-1.664, 2.719, 9.817], [-6.285, -0.049, 9.867], [-3.169, 5.434, 9.844], [-3.142, 0.011, 9.878], [-4.776, 4.434, 10.661], [-4.72, -2.672, 9.824], [-6.259, -5.411, 10.11], [-3.205, 1.809, 10.619], [-1.656, -0.962, 10.59], [-4.706, -0.895, 10.896], [-1.601, 4.522, 10.805], [-6.078, -5.338, 12.429], [-4.987, 2.125, 12.824], [-6.3, -2.573, 12.968], [-1.594, -1.909, 12.949], [-2.419, 1.32, 13.588], [-6.847, 0.183, 13.835], [-3.85, -3.288, 13.871], [-2.808, 3.847, 14.496], [-7.454, 3.228, 15.025], [-4.327, -0.573, 14.69], [-4.906, 2.219, 15.568], [-6.556, -2.314, 15.648], [-1.725, -1.296, 15.546], [-2.382, 1.303, 16.375], [-3.891, -3.072, 16.584], [-7.047, 0.665, 16.585], [-6.011, -4.856, 17.662], [-2.864, 4.202, 17.242], [-4.453, -0.401, 17.448], [-4.934, 2.456, 18.335], [-6.705, -2.026, 18.293], [-1.832, -1.203, 18.36], [-2.397, 1.489, 19.199], [-3.773, -3.047, 19.293], [-7.05, 0.578, 19.27]]}}, {"contact_face": "(110)", "contact_strains_percent": [4.7, -6.2], "area_angstrom2": 60.0, "formula": "Al28Ga34N64Pt23Sc24", "electron_barrier_eV": 2.14, "hole_barrier_eV": 2.04, "interface_energy_J_per_m2": 0.53, "rough_electron_barrier_at_the_opposite_face_eV": 1.44, "k_mesh": [6, 2, 1], "largest_force_eV_per_angstrom": 0.038, "relaxation_settled": true, "thickest_mixed_layer_angstrom": 2.6, "contact_atoms": 47, "contact_atoms_over_3.6_angstrom_from_the_semiconductors": 24, "structure_from_the_learned_potential": {"lattice_angstrom": [[0.0, 5.448, 0.0], [-11.009, -2.724, 0.0], [2.138, 1.858, 37.004]], "species": ["Pt", "Sc", "Sc", "Pt", "Pt", "Sc", "Pt", "Sc", "N", "Pt", "Pt", "Pt", "Sc", "Sc", "Sc", "Sc", "N", "N", "N", "N", "N", "N", "N", "Ga", "Ga", "Ga", "Ga", "Ga", "Ga", "Ga", "N", "N", "N", "N", "N", "N", "N", "Al", "Al", "Al", "Al", "Al", "Al", "Al", "N", "N", "N", "N", "N", "N", "N", "Ga", "Ga", "Ga", "Ga", "Ga", "Ga", "Ga", "N", "N", "N", "N", "N", "N", "N", "Al", "Al", "Al", "Al", "Al", "Al", "Al", "N", "N", "N", "N", "N", "N", "N", "Ga", "Ga", "Ga", "Ga", "Ga", "Ga", "Ga", "N", "N", "N", "N", "N", "N", "N", "Al", "Al", "Al", "Al", "Al", "Al", "Al", "N", "N", "N", "N", "N", "N", "N", "Ga", "Ga", "Ga", "Ga", "Ga", "Ga", "Ga", "Al", "N", "N", "Al", "N", "N", "N", "N", "Al", "N", "Al", "Al", "Al", "Al", "Ga", "N", "N", "N", "N", "N", "Ga", "Sc", "N", "Ga", "Ga", "Ga", "N", "Sc", "Sc", "Sc", "Pt", "Pt", "Pt", "Ga", "Pt", "Sc", "Sc", "Sc", "Sc", "Pt", "Pt", "Pt", "Pt", "Sc", "Sc", "Sc", "Sc", "Pt", "Pt", "Pt", "Pt", "Sc", "Sc", "Sc", "Sc", "Pt", "Pt", "Pt", "Pt"], "cartesian_positions_angstrom": [[-5.479, 3.49, -15.124], [-10.911, 1.729, -14.888], [-8.166, -1.538, -14.95], [-11.014, -1.016, -14.907], [-8.029, 1.188, -14.892], [-2.791, 2.388, -14.775], [-2.54, -0.326, -14.718], [-5.255, 0.68, -14.784], [-4.624, 2.314, -13.587], [-9.5, 2.8, -13.008], [-1.265, 3.321, -12.852], [-6.682, -0.452, -12.877], [-9.474, 0.055, -12.512], [-3.967, 3.943, -12.358], [-6.573, 2.275, -12.334], [-1.366, 0.651, -12.074], [-3.126, -0.064, -10.705], [-4.779, 2.794, -10.623], [-1.588, 2.599, -10.61], [-6.274, 0.086, -10.561], [-7.782, 2.722, -10.534], [-0.066, 0.003, -10.516], [-9.438, 0.009, -10.468], [-9.418, 1.866, -9.916], [-3.233, 1.77, -9.946], [-7.824, -0.896, -9.898], [-1.597, 4.417, -9.853], [-4.759, -0.854, -9.812], [-10.984, -0.912, -9.797], [-6.273, 1.834, -9.71], [-3.161, 1.802, -7.968], [-9.432, 1.832, -7.932], [-7.848, -0.899, -7.916], [-1.587, 4.512, -7.915], [-4.717, -0.902, -7.893], [-0.005, 1.816, -7.877], [-6.277, 1.82, -7.823], [-9.424, 0.015, -7.333], [0.002, 5.434, -7.327], [-7.881, 2.743, -7.306], [-3.14, 0.001, -7.319], [-1.587, 2.704, -7.317], [-4.697, 2.725, -7.292], [-6.299, -0.009, -7.277], [-9.437, 0.004, -5.444], [-6.29, -0.002, -5.41], [-7.869, 2.728, -5.426], [-3.143, 0.004, -5.442], [-4.708, 2.728, -5.424], [-0.006, -0.006, -5.443], [-1.582, 2.719, -5.439], [-11.008, -0.91, -4.764], [-7.871, -0.905, -4.748], [-9.441, 1.815, -4.755], [-4.713, -0.904, -4.746], [-6.293, 1.822, -4.752], [-1.573, 4.537, -4.756], [-3.143, 1.814, -4.745], [-11.009, -0.908, -2.798], [-7.864, -0.908, -2.798], [-9.436, 1.816, -2.798], [-4.718, -0.908, -2.798], [-6.291, 1.816, -2.798], [-1.573, 4.54, -2.798], [-3.145, 1.816, -2.798], [-9.436, 0.0, -2.226], [-6.291, 0.0, -2.226], [-7.864, 2.724, -2.226], [-3.145, 0.0, -2.226], [-4.718, 2.724, -2.226], [0.0, 0.0, -2.226], [-1.573, 2.724, -2.226], [-9.436, 0.0, -0.334], [-6.291, 0.0, -0.334], [-7.864, 2.724, -0.334], [-3.145, 0.0, -0.334], [-4.718, 2.724, -0.334], [0.0, 0.0, -0.334], [-1.573, 2.724, -0.334], [-11.009, -0.908, 0.334], [-7.864, -0.908, 0.334], [-9.436, 1.816, 0.334], [-4.718, -0.908, 0.334], [-6.291, 1.816, 0.334], [-1.573, 4.54, 0.334], [-3.145, 1.816, 0.334], [-11.009, -0.908, 2.3], [-7.864, -0.908, 2.3], [-9.436, 1.816, 2.3], [-4.718, -0.908, 2.3], [-6.291, 1.816, 2.3], [-1.573, 4.54, 2.3], [-3.145, 1.816, 2.3], [-9.436, 0.0, 2.872], [-6.291, 0.0, 2.872], [-7.864, 2.724, 2.872], [-3.145, 0.0, 2.872], [-4.718, 2.724, 2.872], [0.0, 0.0, 2.872], [-1.573, 2.724, 2.872], [-9.432, -0.0, 4.784], [-6.294, 0.005, 4.77], [-7.865, 2.73, 4.787], [-3.146, -0.008, 4.766], [-4.733, 2.732, 4.762], [0.005, -0.002, 4.762], [-1.564, 2.724, 4.766], [-11.004, -0.921, 5.424], [-7.855, -0.9, 5.449], [-9.442, 1.819, 5.437], [-4.728, -0.903, 5.427], [-6.291, 1.814, 5.439], [-1.562, 4.544, 5.416], [-3.153, 1.821, 5.383], [-11.012, 2.709, 8.015], [-3.159, 1.828, 7.32], [-4.728, -0.895, 7.397], [-6.268, 0.018, 8.035], [-0.003, 1.782, 7.398], [-9.451, 1.816, 7.418], [-1.559, 4.544, 7.388], [-6.284, 1.812, 7.416], [-1.594, 2.708, 7.89], [-7.846, -0.894, 7.448], [-3.143, 0.03, 7.894], [-4.699, 2.732, 7.951], [-7.864, 2.716, 7.957], [-9.458, -0.009, 7.959], [-1.694, 4.454, 10.437], [-1.64, 2.69, 9.744], [-3.113, 0.063, 9.753], [-4.684, 2.76, 9.834], [-7.882, 2.675, 9.831], [-9.535, -0.023, 9.836], [-6.26, 1.96, 10.556], [-7.903, -0.909, 10.691], [-0.018, 5.407, 10.07], [-9.377, 1.735, 10.573], [-4.581, -0.908, 10.526], [-0.1, 1.874, 10.559], [-6.202, 0.068, 10.04], [-3.13, 1.818, 10.873], [-0.252, 5.25, 12.776], [-5.828, 0.238, 12.971], [-3.227, 4.486, 12.739], [-1.04, 2.495, 12.82], [-8.679, 0.95, 12.994], [-8.586, -1.733, 13.302], [-6.16, 2.939, 13.02], [-2.38, 1.036, 14.716], [-10.32, -0.103, 14.892], [-4.534, 3.893, 15.088], [-7.49, 1.995, 15.266], [-10.152, 2.63, 15.247], [-4.938, 1.204, 15.415], [-7.259, -0.69, 15.297], [-1.806, 3.797, 15.17], [-6.008, 0.218, 17.611], [-3.306, 2.499, 17.469], [-8.95, -1.688, 17.482], [-0.508, 4.356, 17.466], [-6.175, 2.967, 17.601], [-3.183, -0.202, 17.386], [-8.752, 0.998, 17.602], [-0.744, 1.609, 17.079], [-4.664, 4.129, 19.792], [-1.805, 0.773, 19.753], [-7.396, 1.939, 19.844], [-10.263, -0.079, 19.846], [-4.52, 1.449, 19.795], [-1.946, 3.514, 19.761], [-7.558, -0.807, 19.792], [-10.128, 2.623, 19.839]]}, "structure_relaxed_in_r2scan": {"lattice_angstrom": [[0.0, 5.448, 0.0], [-11.009, -2.724, 0.0], [2.162, 1.821, 37.037]], "species": ["Pt", "Sc", "Sc", "Pt", "Pt", "Sc", "Pt", "Sc", "N", "Pt", "Pt", "Pt", "Sc", "Sc", "Sc", "Sc", "N", "N", "N", "N", "N", "N", "N", "Ga", "Ga", "Ga", "Ga", "Ga", "Ga", "Ga", "N", "N", "N", "N", "N", "N", "N", "Al", "Al", "Al", "Al", "Al", "Al", "Al", "N", "N", "N", "N", "N", "N", "N", "Ga", "Ga", "Ga", "Ga", "Ga", "Ga", "Ga", "N", "N", "N", "N", "N", "N", "N", "Al", "Al", "Al", "Al", "Al", "Al", "Al", "N", "N", "N", "N", "N", "N", "N", "Ga", "Ga", "Ga", "Ga", "Ga", "Ga", "Ga", "N", "N", "N", "N", "N", "N", "N", "Al", "Al", "Al", "Al", "Al", "Al", "Al", "N", "N", "N", "N", "N", "N", "N", "Ga", "Ga", "Ga", "Ga", "Ga", "Ga", "Ga", "Al", "N", "N", "Al", "N", "N", "N", "N", "Al", "N", "Al", "Al", "Al", "Al", "Ga", "N", "N", "N", "N", "N", "Ga", "Sc", "N", "Ga", "Ga", "Ga", "N", "Sc", "Sc", "Sc", "Pt", "Pt", "Pt", "Ga", "Pt", "Sc", "Sc", "Sc", "Sc", "Pt", "Pt", "Pt", "Pt", "Sc", "Sc", "Sc", "Sc", "Pt", "Pt", "Pt", "Pt", "Sc", "Sc", "Sc", "Sc", "Pt", "Pt", "Pt", "Pt"], "cartesian_positions_angstrom": [[-5.504, 3.508, -15.138], [-10.918, 1.731, -14.884], [-8.175, -1.531, -14.951], [-11.008, -1.018, -14.892], [-8.046, 1.186, -14.916], [-2.796, 2.425, -14.765], [-2.543, -0.289, -14.732], [-5.256, 0.696, -14.766], [-4.641, 2.352, -13.594], [-9.478, 2.805, -12.979], [-1.243, 3.312, -12.83], [-6.683, -0.437, -12.836], [-9.471, 0.069, -12.504], [-3.982, 3.964, -12.371], [-6.58, 2.313, -12.382], [-1.324, 0.642, -12.112], [-3.124, -0.063, -10.667], [-4.768, 2.796, -10.61], [-1.578, 2.62, -10.574], [-6.274, 0.07, -10.532], [-7.781, 2.721, -10.51], [-0.061, 0.006, -10.49], [-9.44, 0.005, -10.456], [-9.416, 1.866, -9.922], [-3.219, 1.779, -9.961], [-7.825, -0.901, -9.9], [-1.594, 4.431, -9.847], [-4.756, -0.859, -9.811], [-10.992, -0.91, -9.797], [-6.268, 1.826, -9.734], [-3.161, 1.803, -7.952], [-9.433, 1.83, -7.917], [-7.853, -0.9, -7.897], [-1.587, 4.518, -7.896], [-4.716, -0.904, -7.878], [-0.005, 1.816, -7.86], [-6.275, 1.818, -7.825], [-9.426, 0.014, -7.333], [0.003, 5.435, -7.329], [-7.876, 2.739, -7.316], [-3.141, 0.004, -7.321], [-1.588, 2.706, -7.32], [-4.699, 2.723, -7.299], [-6.299, -0.008, -7.287], [-9.435, 0.003, -5.432], [-6.289, -0.003, -5.407], [-7.866, 2.726, -5.422], [-3.143, 0.003, -5.431], [-4.709, 2.726, -5.416], [-0.004, -0.006, -5.432], [-1.581, 2.718, -5.429], [-11.008, -0.911, -4.767], [-7.869, -0.908, -4.755], [-9.438, 1.815, -4.759], [-4.713, -0.906, -4.752], [-6.292, 1.82, -4.758], [-1.572, 4.536, -4.761], [-3.143, 1.813, -4.749], [-11.009, -0.908, -2.798], [-7.864, -0.908, -2.798], [-9.436, 1.816, -2.798], [-4.718, -0.908, -2.798], [-6.291, 1.816, -2.798], [-1.573, 4.54, -2.798], [-3.145, 1.816, -2.798], [-9.436, 0.0, -2.226], [-6.291, 0.0, -2.226], [-7.864, 2.724, -2.226], [-3.145, 0.0, -2.226], [-4.718, 2.724, -2.226], [0.0, 0.0, -2.226], [-1.573, 2.724, -2.226], [-9.436, 0.0, -0.334], [-6.291, 0.0, -0.334], [-7.864, 2.724, -0.334], [-3.145, 0.0, -0.334], [-4.718, 2.724, -0.334], [0.0, 0.0, -0.334], [-1.573, 2.724, -0.334], [-11.009, -0.908, 0.334], [-7.864, -0.908, 0.334], [-9.436, 1.816, 0.334], [-4.718, -0.908, 0.334], [-6.291, 1.816, 0.334], [-1.573, 4.54, 0.334], [-3.145, 1.816, 0.334], [-11.009, -0.908, 2.3], [-7.864, -0.908, 2.3], [-9.436, 1.816, 2.3], [-4.718, -0.908, 2.3], [-6.291, 1.816, 2.3], [-1.573, 4.54, 2.3], [-3.145, 1.816, 2.3], [-9.436, 0.0, 2.872], [-6.291, 0.0, 2.872], [-7.864, 2.724, 2.872], [-3.145, 0.0, 2.872], [-4.718, 2.724, 2.872], [0.0, 0.0, 2.872], [-1.573, 2.724, 2.872], [-9.431, -0.003, 4.778], [-6.296, 0.004, 4.762], [-7.866, 2.728, 4.78], [-3.147, -0.009, 4.756], [-4.732, 2.73, 4.753], [0.006, -0.004, 4.752], [-1.563, 2.723, 4.757], [-11.006, -0.925, 5.43], [-7.853, -0.902, 5.458], [-9.443, 1.817, 5.443], [-4.729, -0.905, 5.43], [-6.29, 1.812, 5.443], [-1.562, 4.544, 5.418], [-3.154, 1.82, 5.389], [-11.018, 2.704, 8.037], [-3.162, 1.826, 7.314], [-4.726, -0.896, 7.386], [-6.261, 0.02, 8.047], [-0.006, 1.778, 7.392], [-9.453, 1.814, 7.412], [-1.557, 4.543, 7.373], [-6.283, 1.812, 7.405], [-1.596, 2.71, 7.897], [-7.846, -0.896, 7.445], [-3.139, 0.023, 7.9], [-4.701, 2.734, 7.961], [-7.862, 2.709, 7.966], [-9.463, -0.012, 7.965], [-1.7, 4.444, 10.511], [-1.64, 2.696, 9.734], [-3.11, 0.051, 9.74], [-4.687, 2.764, 9.832], [-7.882, 2.657, 9.83], [-9.544, -0.036, 9.83], [-6.256, 1.961, 10.601], [-7.908, -0.923, 10.674], [-0.015, 5.401, 10.058], [-9.38, 1.723, 10.595], [-4.58, -0.91, 10.574], [-0.113, 1.868, 10.576], [-6.206, 0.067, 10.024], [-3.132, 1.79, 10.836], [-0.243, 5.284, 12.778], [-5.813, 0.268, 13.001], [-3.212, 4.541, 12.761], [-1.046, 2.538, 12.832], [-8.735, 1.0, 12.992], [-8.58, -1.672, 13.308], [-6.177, 2.977, 13.027], [-2.367, 1.066, 14.733], [-10.349, -0.076, 14.904], [-4.54, 3.899, 15.078], [-7.478, 2.006, 15.274], [-10.127, 2.662, 15.263], [-4.923, 1.208, 15.434], [-7.311, -0.684, 15.334], [-1.834, 3.828, 15.192], [-6.023, 0.2, 17.617], [-3.295, 2.491, 17.463], [-8.934, -1.721, 17.526], [-0.514, 4.403, 17.479], [-6.135, 2.949, 17.632], [-3.218, -0.217, 17.46], [-8.762, 0.969, 17.584], [-0.732, 1.671, 17.097], [-4.641, 4.1, 19.819], [-1.803, 0.789, 19.788], [-7.402, 1.912, 19.862], [-10.234, -0.084, 19.876], [-4.546, 1.422, 19.811], [-1.903, 3.515, 19.782], [-7.531, -0.832, 19.834], [-10.132, 2.627, 19.855]]}}], "notes_on_the_results": {"notes": ["in 2 of its 3 cells the two crystals have mixed, so the interface isn't abrupt: the barrier there is that of the mixed layer found, and not of the contact's own crystal and face, and the interface energy includes the heat of that reaction, as far as this thin cell and short search let it go", "the search could add or remove atoms at the chemical potentials given, as if from a reservoir, and the interface energy includes what that gained; had the two crystals been their only source, with pure elements left over or the alloy's proportions shifted, the same cells would give 1.30 J/m², or less if those elements reacted in turn"]}, "run_times": ["structure search with the learned potential PET-MAD, 3 runs (164 to 173 atoms): 715 to 887 s each on 16 vCPUs (AMD EPYC).", "r²SCAN relaxation in our DFT code, 3 runs (164 to 173 atoms): 446 to 850 s each on 16 vCPUs (AMD EPYC, Intel Xeon).", "r²SCAN single point in our DFT code (164 atoms): 713 s on 16 vCPUs (AMD EPYC).", "r²SCAN single point in our DFT code, 2 runs (164 to 173 atoms): 168 to 216 s each on 16 vCPUs (AMD EPYC)."]}